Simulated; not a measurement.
{"series": "A molecule breaks one of a surface atom's bonds (the etchant: HF; the surface: β-Si₃N₄(0001) with 6.0 Si–H and 6.0 NH per nm²; the site: 1; the bond: to *N (a back bond); the atom's end groups: H; the atom's bonds to the solid: 3)", "what_changes": "the proton's relay", "about": "These values are gathered from the members' own records, and the series may have further members that aren't given here. A pair of members is compared in the methods that have both. The methods disagree on it if two put it in opposite orders, each by more than any stated margin, and it's otherwise too close to tell if one is within that margin. Signs are counted likewise. A percentage is null where the mean size is within the margin. Agreement between methods doesn't show that they're right.", "quantities": [{"quantity": "the barrier from the lowest earlier minimum on the surface to the saddle, in eV", "methods_and_checks": ["Plane-wave PAW DFT on slabs in VASP 6.6.1, with no zero-point terms. A learned potential proposed the structures, r²SCAN+rVV10 converged them, and any other method is a single point on those. Where 17 saddles from the same search were set against experiments, mostly for small molecules on silicon and metals, r²SCAN+rVV10's energy from the gas was off by 0.38 eV on average (70% of their mean size), and too low in 16. Against seven measured activation energies of eliminations from silanes, halodisilanes and germanes in the gas, r²SCAN+rVV10 with zero-point terms was off by 0.18 eV on average (8%), and missed our mark on the changes between like reactions (0.28 eV off, or about 100% of their mean size). On those molecules ωB97M-V (7%) and CCSD(T) (5%) met our marks. The highest step of one atom's removal didn't predict the measured activation energies of eight whole etches of Si and SiO₂, and missed our mark. Three of those, all by halogens or their atoms, had a stage for which no path to a stable product was found, and the other five were off by 0.8 eV on average (about 80%). These checks, and any counts of repeated searches, are from calculations in our DFT code, another code. The quickest 26 of 28 steps that were searched afresh in both codes had the same sort of outcome, though in one a search found only a part of the path. Their r²SCAN+rVV10 barriers and other energies differed by a mean 0.018 eV (under 2%), and by at most 0.05 eV but for two reaction energies (0.13 and 0.28 eV), whose searches probably found different products. The other 2 weren't compared. RPBE has no dispersion term, so can put a state that dispersion binds, as it does a large adsorbed molecule, far too high. The methods' agreement is therefore also counted without it. A value “on a cluster” is a hybrid's on the slab, corrected to the named method on a cluster that is cut from it, and so isn't independent of that hybrid's."], "members": [{"member": "HF", "note": "Its own record lists a doubt.", "r²SCAN+rVV10": 0.83, "CCSD(T) on a cluster": 0.9, "HSE06-D3(BJ)": 0.9, "rev-vdW-DF2": 0.83, "RPBE": 0.96, "ωB97M-V on a cluster": 0.85}, {"member": "H₂O", "note": "Its own record lists a doubt.", "r²SCAN+rVV10": 0.95, "CCSD(T) on a cluster": 1.02, "HSE06-D3(BJ)": 1.03, "rev-vdW-DF2": 0.89, "RPBE": 0.93, "ωB97M-V on a cluster": 0.93}, {"member": "NH₃", "note": "Its own record lists a doubt.", "r²SCAN+rVV10": 1.08, "CCSD(T) on a cluster": 1.22, "HSE06-D3(BJ)": 1.16, "rev-vdW-DF2": 1.06, "RPBE": 1.25, "ωB97M-V on a cluster": 1.17}, {"member": "none", "note": "Its own record lists a doubt.", "r²SCAN+rVV10": 0.94, "CCSD(T) on a cluster": 1.03, "HSE06-D3(BJ)": 0.99, "rev-vdW-DF2": 0.9, "RPBE": 0.91, "ωB97M-V on a cluster": 0.96}], "agreement": {"margin": 0.03, "all methods but CCSD(T) on a cluster and RPBE and ωB97M-V on a cluster": {"on_each_member's_sign": {"agree": 4, "disagree": 0}, "on_each_pair's_order": {"agree": 5, "disagree": 0, "too_close_to_tell": 1}}, "all methods": {"on_each_member's_sign": {"agree": 4, "disagree": 0}, "on_each_pair's_order": {"agree": 3, "disagree": 1, "too_close_to_tell": 2}}, "HSE06-D3(BJ) against r²SCAN+rVV10": {"on_each_member's_sign": {"agree": 4, "disagree": 0}, "on_each_pair's_order": {"agree": 5, "disagree": 0, "too_close_to_tell": 1}, "mean_difference": 0.07, "mean_absolute_difference_as_percent_of_the_mean_size": 7.4, "mean_absolute_difference_in_changes_between_members_as_percent_of_their_mean_size": 13.2}, "rev-vdW-DF2 against r²SCAN+rVV10": {"on_each_member's_sign": {"agree": 4, "disagree": 0}, "on_each_pair's_order": {"agree": 5, "disagree": 0, "too_close_to_tell": 1}, "mean_difference": -0.03, "mean_absolute_difference_as_percent_of_the_mean_size": 3.2, "mean_absolute_difference_in_changes_between_members_as_percent_of_their_mean_size": 26.3}, "CCSD(T) on a cluster against r²SCAN+rVV10": {"on_each_member's_sign": {"agree": 4, "disagree": 0}, "on_each_pair's_order": {"agree": 5, "disagree": 0, "too_close_to_tell": 1}, "mean_difference": 0.0925, "mean_absolute_difference_as_percent_of_the_mean_size": 9.7, "mean_absolute_difference_in_changes_between_members_as_percent_of_their_mean_size": 30.3}, "RPBE against r²SCAN+rVV10": {"on_each_member's_sign": {"agree": 4, "disagree": 0}, "on_each_pair's_order": {"agree": 3, "disagree": 1, "too_close_to_tell": 2}, "mean_difference": 0.0625, "mean_absolute_difference_as_percent_of_the_mean_size": 9.2, "mean_absolute_difference_in_changes_between_members_as_percent_of_their_mean_size": 98.7}, "ωB97M-V on a cluster against r²SCAN+rVV10": {"on_each_member's_sign": {"agree": 4, "disagree": 0}, "on_each_pair's_order": {"agree": 5, "disagree": 0, "too_close_to_tell": 1}, "mean_difference": 0.0275, "mean_absolute_difference_as_percent_of_the_mean_size": 3.9, "mean_absolute_difference_in_changes_between_members_as_percent_of_their_mean_size": 43.4}}}, {"quantity": "the largest rise on the whole way from the reactants to the products, any desorption included, in eV", "methods_and_checks": ["Plane-wave PAW DFT on slabs in VASP 6.6.1, with no zero-point terms. A learned potential proposed the structures, r²SCAN+rVV10 converged them, and any other method is a single point on those. Where 17 saddles from the same search were set against experiments, mostly for small molecules on silicon and metals, r²SCAN+rVV10's energy from the gas was off by 0.38 eV on average (70% of their mean size), and too low in 16. Against seven measured activation energies of eliminations from silanes, halodisilanes and germanes in the gas, r²SCAN+rVV10 with zero-point terms was off by 0.18 eV on average (8%), and missed our mark on the changes between like reactions (0.28 eV off, or about 100% of their mean size). On those molecules ωB97M-V (7%) and CCSD(T) (5%) met our marks. The highest step of one atom's removal didn't predict the measured activation energies of eight whole etches of Si and SiO₂, and missed our mark. Three of those, all by halogens or their atoms, had a stage for which no path to a stable product was found, and the other five were off by 0.8 eV on average (about 80%). These checks, and any counts of repeated searches, are from calculations in our DFT code, another code. The quickest 26 of 28 steps that were searched afresh in both codes had the same sort of outcome, though in one a search found only a part of the path. Their r²SCAN+rVV10 barriers and other energies differed by a mean 0.018 eV (under 2%), and by at most 0.05 eV but for two reaction energies (0.13 and 0.28 eV), whose searches probably found different products. The other 2 weren't compared. RPBE has no dispersion term, so can put a state that dispersion binds, as it does a large adsorbed molecule, far too high. The methods' agreement is therefore also counted without it. A value “on a cluster” is a hybrid's on the slab, corrected to the named method on a cluster that is cut from it, and so isn't independent of that hybrid's."], "members": [{"member": "HF", "note": "Its own record lists a doubt. It includes the relay's own desorption. In r²SCAN+rVV10 its surface after the step lies 0.43 eV above the lowest product found, so a better way to the gas may need up to that much less.", "r²SCAN+rVV10": 0.96, "CCSD(T) on a cluster": 0.9, "HSE06-D3(BJ)": 1.0, "rev-vdW-DF2": 1.06, "RPBE": 1.1, "ωB97M-V on a cluster": 0.9}, {"member": "H₂O", "note": "Its own record lists a doubt. In r²SCAN+rVV10 its surface after the step lies 0.43 eV above the lowest product found, so a better way to the gas may need up to that much less.", "r²SCAN+rVV10": 0.96, "CCSD(T) on a cluster": 1.02, "HSE06-D3(BJ)": 1.03, "rev-vdW-DF2": 1.01, "RPBE": 0.93, "ωB97M-V on a cluster": 0.93}, {"member": "NH₃", "note": "Its own record lists a doubt. In r²SCAN+rVV10 its surface after the step lies 0.43 eV above the lowest product found, so a better way to the gas may need up to that much less.", "r²SCAN+rVV10": 1.09, "CCSD(T) on a cluster": 1.22, "HSE06-D3(BJ)": 1.16, "rev-vdW-DF2": 1.19, "RPBE": 1.25, "ωB97M-V on a cluster": 1.17}, {"member": "none", "note": "Its own record lists a doubt.", "r²SCAN+rVV10": 0.94, "CCSD(T) on a cluster": 1.03, "HSE06-D3(BJ)": 0.99, "rev-vdW-DF2": 0.9, "RPBE": 0.91, "ωB97M-V on a cluster": 0.96}], "agreement": {"margin": 0.03, "all methods but CCSD(T) on a cluster and RPBE and ωB97M-V on a cluster": {"on_each_member's_sign": {"agree": 4, "disagree": 0}, "on_each_pair's_order": {"agree": 3, "disagree": 0, "too_close_to_tell": 3}}, "all methods": {"on_each_member's_sign": {"agree": 4, "disagree": 0}, "on_each_pair's_order": {"agree": 3, "disagree": 2, "too_close_to_tell": 1}}, "HSE06-D3(BJ) against r²SCAN+rVV10": {"on_each_member's_sign": {"agree": 4, "disagree": 0}, "on_each_pair's_order": {"agree": 3, "disagree": 0, "too_close_to_tell": 3}, "mean_difference": 0.0575, "mean_absolute_difference_as_percent_of_the_mean_size": 5.8, "mean_absolute_difference_in_changes_between_members_as_percent_of_their_mean_size": 24.4}, "rev-vdW-DF2 against r²SCAN+rVV10": {"on_each_member's_sign": {"agree": 4, "disagree": 0}, "on_each_pair's_order": {"agree": 3, "disagree": 0, "too_close_to_tell": 3}, "mean_difference": 0.0525, "mean_absolute_difference_as_percent_of_the_mean_size": 7.3, "mean_absolute_difference_in_changes_between_members_as_percent_of_their_mean_size": 104.4}, "CCSD(T) on a cluster against r²SCAN+rVV10": {"on_each_member's_sign": {"agree": 4, "disagree": 0}, "on_each_pair's_order": {"agree": 3, "disagree": 0, "too_close_to_tell": 3}, "mean_difference": 0.055, "mean_absolute_difference_as_percent_of_the_mean_size": 8.6, "mean_absolute_difference_in_changes_between_members_as_percent_of_their_mean_size": 133.3}, "RPBE against r²SCAN+rVV10": {"on_each_member's_sign": {"agree": 4, "disagree": 0}, "on_each_pair's_order": {"agree": 3, "disagree": 0, "too_close_to_tell": 3}, "mean_difference": 0.06, "mean_absolute_difference_as_percent_of_the_mean_size": 9.1, "mean_absolute_difference_in_changes_between_members_as_percent_of_their_mean_size": 164.4}, "ωB97M-V on a cluster against r²SCAN+rVV10": {"on_each_member's_sign": {"agree": 4, "disagree": 0}, "on_each_pair's_order": {"agree": 3, "disagree": 0, "too_close_to_tell": 3}, "mean_difference": 0.0025, "mean_absolute_difference_as_percent_of_the_mean_size": 4.8, "mean_absolute_difference_in_changes_between_members_as_percent_of_their_mean_size": 104.4}}}, {"quantity": "the saddle's energy from the gas, in eV", "methods_and_checks": ["Plane-wave PAW DFT on slabs in VASP 6.6.1, with no zero-point terms. A learned potential proposed the structures, r²SCAN+rVV10 converged them, and any other method is a single point on those. Where 17 saddles from the same search were set against experiments, mostly for small molecules on silicon and metals, r²SCAN+rVV10's energy from the gas was off by 0.38 eV on average (70% of their mean size), and too low in 16. Against seven measured activation energies of eliminations from silanes, halodisilanes and germanes in the gas, r²SCAN+rVV10 with zero-point terms was off by 0.18 eV on average (8%), and missed our mark on the changes between like reactions (0.28 eV off, or about 100% of their mean size). On those molecules ωB97M-V (7%) and CCSD(T) (5%) met our marks. The highest step of one atom's removal didn't predict the measured activation energies of eight whole etches of Si and SiO₂, and missed our mark. Three of those, all by halogens or their atoms, had a stage for which no path to a stable product was found, and the other five were off by 0.8 eV on average (about 80%). These checks, and any counts of repeated searches, are from calculations in our DFT code, another code. The quickest 26 of 28 steps that were searched afresh in both codes had the same sort of outcome, though in one a search found only a part of the path. Their r²SCAN+rVV10 barriers and other energies differed by a mean 0.018 eV (under 2%), and by at most 0.05 eV but for two reaction energies (0.13 and 0.28 eV), whose searches probably found different products. The other 2 weren't compared. RPBE has no dispersion term, so can put a state that dispersion binds, as it does a large adsorbed molecule, far too high. The methods' agreement is therefore also counted without it. A value “on a cluster” is a hybrid's on the slab, corrected to the named method on a cluster that is cut from it, and so isn't independent of that hybrid's."], "members": [{"member": "HF", "note": "Its own record lists a doubt.", "r²SCAN+rVV10": -0.21, "CCSD(T) on a cluster": 0.08, "HSE06-D3(BJ)": -0.04, "rev-vdW-DF2": -0.15, "RPBE": 0.44, "ωB97M-V on a cluster": -0.05}, {"member": "H₂O", "note": "Its own record lists a doubt.", "r²SCAN+rVV10": -0.1, "CCSD(T) on a cluster": 0.17, "HSE06-D3(BJ)": 0.08, "rev-vdW-DF2": -0.03, "RPBE": 0.61, "ωB97M-V on a cluster": 0.03}, {"member": "NH₃", "note": "Its own record lists a doubt.", "r²SCAN+rVV10": -0.11, "CCSD(T) on a cluster": 0.26, "HSE06-D3(BJ)": 0.07, "rev-vdW-DF2": -0.05, "RPBE": 0.68, "ωB97M-V on a cluster": 0.15}, {"member": "none", "note": "Its own record lists a doubt.", "r²SCAN+rVV10": 0.42, "CCSD(T) on a cluster": 0.61, "HSE06-D3(BJ)": 0.53, "rev-vdW-DF2": 0.43, "RPBE": 0.78, "ωB97M-V on a cluster": 0.51}], "agreement": {"margin": 0.03, "all methods but CCSD(T) on a cluster and RPBE and ωB97M-V on a cluster": {"on_each_member's_sign": {"agree": 2, "disagree": 2}, "on_each_pair's_order": {"agree": 5, "disagree": 0, "too_close_to_tell": 1}}, "all methods": {"on_each_member's_sign": {"agree": 1, "disagree": 3}, "on_each_pair's_order": {"agree": 5, "disagree": 0, "too_close_to_tell": 1}}, "HSE06-D3(BJ) against r²SCAN+rVV10": {"on_each_member's_sign": {"agree": 2, "disagree": 2}, "on_each_pair's_order": {"agree": 5, "disagree": 0, "too_close_to_tell": 1}, "mean_difference": 0.16, "mean_absolute_difference_as_percent_of_the_mean_size": 76.2, "mean_absolute_difference_in_changes_between_members_as_percent_of_their_mean_size": 11.6}, "rev-vdW-DF2 against r²SCAN+rVV10": {"on_each_member's_sign": {"agree": 3, "disagree": 0, "too_close_to_tell": 1}, "on_each_pair's_order": {"agree": 5, "disagree": 0, "too_close_to_tell": 1}, "mean_difference": 0.05, "mean_absolute_difference_as_percent_of_the_mean_size": 23.8, "mean_absolute_difference_in_changes_between_members_as_percent_of_their_mean_size": 9.5}, "CCSD(T) on a cluster against r²SCAN+rVV10": {"on_each_member's_sign": {"agree": 1, "disagree": 3}, "on_each_pair's_order": {"agree": 5, "disagree": 0, "too_close_to_tell": 1}, "mean_difference": 0.28, "mean_absolute_difference_as_percent_of_the_mean_size": 133.3, "mean_absolute_difference_in_changes_between_members_as_percent_of_their_mean_size": 29.5}, "RPBE against r²SCAN+rVV10": {"on_each_member's_sign": {"agree": 1, "disagree": 3}, "on_each_pair's_order": {"agree": 5, "disagree": 0, "too_close_to_tell": 1}, "mean_difference": 0.628, "mean_absolute_difference_as_percent_of_the_mean_size": 298.8, "mean_absolute_difference_in_changes_between_members_as_percent_of_their_mean_size": 71.1}, "ωB97M-V on a cluster against r²SCAN+rVV10": {"on_each_member's_sign": {"agree": 2, "disagree": 1, "too_close_to_tell": 1}, "on_each_pair's_order": {"agree": 5, "disagree": 0, "too_close_to_tell": 1}, "mean_difference": 0.16, "mean_absolute_difference_as_percent_of_the_mean_size": 76.2, "mean_absolute_difference_in_changes_between_members_as_percent_of_their_mean_size": 28.4}}}, {"quantity": "the adsorption energy, in eV", "methods_and_checks": ["Plane-wave PAW DFT on slabs in VASP 6.6.1, with no zero-point terms. A learned potential proposed the structures, r²SCAN+rVV10 converged them, and any other method is a single point on those. Where 17 saddles from the same search were set against experiments, mostly for small molecules on silicon and metals, r²SCAN+rVV10's energy from the gas was off by 0.38 eV on average (70% of their mean size), and too low in 16. Against seven measured activation energies of eliminations from silanes, halodisilanes and germanes in the gas, r²SCAN+rVV10 with zero-point terms was off by 0.18 eV on average (8%), and missed our mark on the changes between like reactions (0.28 eV off, or about 100% of their mean size). On those molecules ωB97M-V (7%) and CCSD(T) (5%) met our marks. The highest step of one atom's removal didn't predict the measured activation energies of eight whole etches of Si and SiO₂, and missed our mark. Three of those, all by halogens or their atoms, had a stage for which no path to a stable product was found, and the other five were off by 0.8 eV on average (about 80%). These checks, and any counts of repeated searches, are from calculations in our DFT code, another code. The quickest 26 of 28 steps that were searched afresh in both codes had the same sort of outcome, though in one a search found only a part of the path. Their r²SCAN+rVV10 barriers and other energies differed by a mean 0.018 eV (under 2%), and by at most 0.05 eV but for two reaction energies (0.13 and 0.28 eV), whose searches probably found different products. The other 2 weren't compared. RPBE has no dispersion term, so can put a state that dispersion binds, as it does a large adsorbed molecule, far too high. The methods' agreement is therefore also counted without it. A value “on a cluster” is a hybrid's on the slab, corrected to the named method on a cluster that is cut from it, and so isn't independent of that hybrid's."], "members": [{"member": "HF", "note": "Its own record lists a doubt.", "r²SCAN+rVV10": -1.05, "CCSD(T) on a cluster": -0.82, "HSE06-D3(BJ)": -0.95, "rev-vdW-DF2": -0.98, "RPBE": -0.52, "ωB97M-V on a cluster": -0.9}, {"member": "H₂O", "note": "Its own record lists a doubt.", "r²SCAN+rVV10": -1.05, "CCSD(T) on a cluster": -0.85, "HSE06-D3(BJ)": -0.95, "rev-vdW-DF2": -0.93, "RPBE": -0.32, "ωB97M-V on a cluster": -0.9}, {"member": "NH₃", "note": "Its own record lists a doubt.", "r²SCAN+rVV10": -1.18, "CCSD(T) on a cluster": -0.96, "HSE06-D3(BJ)": -1.09, "rev-vdW-DF2": -1.11, "RPBE": -0.57, "ωB97M-V on a cluster": -1.02}, {"member": "none", "note": "Its own record lists a doubt.", "r²SCAN+rVV10": -0.52, "CCSD(T) on a cluster": -0.42, "HSE06-D3(BJ)": -0.46, "rev-vdW-DF2": -0.48, "RPBE": -0.13, "ωB97M-V on a cluster": -0.45}], "agreement": {"margin": 0.03, "all methods but CCSD(T) on a cluster and RPBE and ωB97M-V on a cluster": {"on_each_member's_sign": {"agree": 4, "disagree": 0}, "on_each_pair's_order": {"agree": 5, "disagree": 0, "too_close_to_tell": 1}}, "all methods": {"on_each_member's_sign": {"agree": 4, "disagree": 0}, "on_each_pair's_order": {"agree": 5, "disagree": 0, "too_close_to_tell": 1}}, "HSE06-D3(BJ) against r²SCAN+rVV10": {"on_each_member's_sign": {"agree": 4, "disagree": 0}, "on_each_pair's_order": {"agree": 5, "disagree": 0, "too_close_to_tell": 1}, "mean_difference": 0.0875, "mean_absolute_difference_as_percent_of_the_mean_size": 9.2, "mean_absolute_difference_in_changes_between_members_as_percent_of_their_mean_size": 6.6}, "rev-vdW-DF2 against r²SCAN+rVV10": {"on_each_member's_sign": {"agree": 4, "disagree": 0}, "on_each_pair's_order": {"agree": 5, "disagree": 0, "too_close_to_tell": 1}, "mean_difference": 0.075, "mean_absolute_difference_as_percent_of_the_mean_size": 7.9, "mean_absolute_difference_in_changes_between_members_as_percent_of_their_mean_size": 12.1}, "CCSD(T) on a cluster against r²SCAN+rVV10": {"on_each_member's_sign": {"agree": 4, "disagree": 0}, "on_each_pair's_order": {"agree": 5, "disagree": 0, "too_close_to_tell": 1}, "mean_difference": 0.188, "mean_absolute_difference_as_percent_of_the_mean_size": 19.7, "mean_absolute_difference_in_changes_between_members_as_percent_of_their_mean_size": 20.7}, "RPBE against r²SCAN+rVV10": {"on_each_member's_sign": {"agree": 4, "disagree": 0}, "on_each_pair's_order": {"agree": 5, "disagree": 0, "too_close_to_tell": 1}, "mean_difference": 0.565, "mean_absolute_difference_as_percent_of_the_mean_size": 59.5, "mean_absolute_difference_in_changes_between_members_as_percent_of_their_mean_size": 55.6}, "ωB97M-V on a cluster against r²SCAN+rVV10": {"on_each_member's_sign": {"agree": 4, "disagree": 0}, "on_each_pair's_order": {"agree": 5, "disagree": 0, "too_close_to_tell": 1}, "mean_difference": 0.133, "mean_absolute_difference_as_percent_of_the_mean_size": 13.9, "mean_absolute_difference_in_changes_between_members_as_percent_of_their_mean_size": 13.6}}}, {"quantity": "the reaction energy, in eV", "methods_and_checks": ["Plane-wave PAW DFT on slabs in VASP 6.6.1, with no zero-point terms. A learned potential proposed the structures, r²SCAN+rVV10 converged them, and any other method is a single point on those. Where 17 saddles from the same search were set against experiments, mostly for small molecules on silicon and metals, r²SCAN+rVV10's energy from the gas was off by 0.38 eV on average (70% of their mean size), and too low in 16. Against seven measured activation energies of eliminations from silanes, halodisilanes and germanes in the gas, r²SCAN+rVV10 with zero-point terms was off by 0.18 eV on average (8%), and missed our mark on the changes between like reactions (0.28 eV off, or about 100% of their mean size). On those molecules ωB97M-V (7%) and CCSD(T) (5%) met our marks. The highest step of one atom's removal didn't predict the measured activation energies of eight whole etches of Si and SiO₂, and missed our mark. Three of those, all by halogens or their atoms, had a stage for which no path to a stable product was found, and the other five were off by 0.8 eV on average (about 80%). These checks, and any counts of repeated searches, are from calculations in our DFT code, another code. The quickest 26 of 28 steps that were searched afresh in both codes had the same sort of outcome, though in one a search found only a part of the path. Their r²SCAN+rVV10 barriers and other energies differed by a mean 0.018 eV (under 2%), and by at most 0.05 eV but for two reaction energies (0.13 and 0.28 eV), whose searches probably found different products. The other 2 weren't compared. RPBE has no dispersion term, so can put a state that dispersion binds, as it does a large adsorbed molecule, far too high. The methods' agreement is therefore also counted without it. A value “on a cluster” is a hybrid's on the slab, corrected to the named method on a cluster that is cut from it, and so isn't independent of that hybrid's. A relay comes back unchanged, so it can't change this energy. Any differences here only show which forms of the surface and the product each case's search found."], "members": [{"member": "HF", "note": "Its own record lists a doubt. It's to the lowest product found, which is at another bond or site than the path. The path's own is -0.09 eV in r²SCAN+rVV10.", "r²SCAN+rVV10": -0.52, "HSE06-D3(BJ)": -0.34, "rev-vdW-DF2": -0.39, "RPBE": -0.15}, {"member": "H₂O", "note": "Its own record lists a doubt. It's to the lowest product found, which is at another bond or site than the path. The path's own is -0.09 eV in r²SCAN+rVV10.", "r²SCAN+rVV10": -0.52, "HSE06-D3(BJ)": -0.34, "rev-vdW-DF2": -0.39, "RPBE": -0.15}, {"member": "NH₃", "note": "Its own record lists a doubt. It's to the lowest product found, which is at another bond or site than the path. The path's own is -0.09 eV in r²SCAN+rVV10.", "r²SCAN+rVV10": -0.52, "HSE06-D3(BJ)": -0.34, "rev-vdW-DF2": -0.39, "RPBE": -0.15}, {"member": "none", "note": "Its own record lists a doubt. It's to the lowest product found, which is at another bond or site than the path. The path's own is -0.09 eV in r²SCAN+rVV10.", "r²SCAN+rVV10": -0.52, "HSE06-D3(BJ)": -0.34, "rev-vdW-DF2": -0.39, "RPBE": -0.14}], "agreement": {"margin": 0.03, "all methods but RPBE": {"on_each_member's_sign": {"agree": 4, "disagree": 0}, "on_each_pair's_order": {"agree": 0, "disagree": 0, "too_close_to_tell": 6}}, "all methods": {"on_each_member's_sign": {"agree": 4, "disagree": 0}, "on_each_pair's_order": {"agree": 0, "disagree": 0, "too_close_to_tell": 6}}, "HSE06-D3(BJ) against r²SCAN+rVV10": {"on_each_member's_sign": {"agree": 4, "disagree": 0}, "on_each_pair's_order": {"agree": 0, "disagree": 0, "too_close_to_tell": 6}, "mean_difference": 0.18, "mean_absolute_difference_as_percent_of_the_mean_size": 34.6, "mean_absolute_difference_in_changes_between_members_as_percent_of_their_mean_size": null}, "rev-vdW-DF2 against r²SCAN+rVV10": {"on_each_member's_sign": {"agree": 4, "disagree": 0}, "on_each_pair's_order": {"agree": 0, "disagree": 0, "too_close_to_tell": 6}, "mean_difference": 0.13, "mean_absolute_difference_as_percent_of_the_mean_size": 25.0, "mean_absolute_difference_in_changes_between_members_as_percent_of_their_mean_size": null}, "RPBE against r²SCAN+rVV10": {"on_each_member's_sign": {"agree": 4, "disagree": 0}, "on_each_pair's_order": {"agree": 0, "disagree": 0, "too_close_to_tell": 6}, "mean_difference": 0.372, "mean_absolute_difference_as_percent_of_the_mean_size": 71.6, "mean_absolute_difference_in_changes_between_members_as_percent_of_their_mean_size": null}}}]}